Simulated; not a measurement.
{"formula": "RhPS", "space_group": "Pca2_1", "property": "infrared spectrum", "method": {"name": "r²SCAN, from the harmonic vibrations at Γ and the Born charges", "program": "dft", "known_error": "In our tests of r²SCAN on 200 measured infrared and Raman lines of 41 crystals, half of the frequencies were within 1.6% and nine in ten within 7%, soft ones worst, but no intensity was compared with a measurement."}, "notes": ["By symmetry, the optical modes are 9A2, seen in Raman spectra alone; and 8A1 + 8B1 + 8B2, seen in both Raman and infrared spectra.", "Only a few kinds of bond are examined in naming a mode's motion, so it may also stretch others.", "The lines are at their harmonic, transverse frequencies. Stability away from Γ wasn't calculated. Intensities are areas, averaged over directions and for a mole of the formula as it's written. A relative one has the largest as 100, and is null where symmetry forbids the line. Brackets give the direction of the field that is absorbed. Only the main shares of the kinetic energy are given.", "The remaining notes are on the crystal's structure and ground state.", "The gap in r²SCAN is typically 20 to 30% too narrow, by our tests."], "caution": "Some of these results are doubtful; see the notes after them.", "structure": {"cell": {"a": 5.661, "b": 5.698, "c": 5.641}, "sites": [["Rh", "4a", 0.0091, 0.2408, 0], ["P", "4a", 0.1094, 0.1342, 0.387], ["S", "4a", 0.1096, 0.6431, 0.1043]], "relaxed_in": "r²SCAN", "starting_structure": "a calculated one from the Open Quantum Materials Database"}, "values": {"infrared_active_lines": 24, "strongest_line_cm-1": 382, "its_intensity_km_per_mol": 210, "total_intensity_km_per_mol": 1007, "highest_polar_longitudinal_frequency_cm-1": 483, "lines": [{"frequency_cm-1": 168, "symmetry": "A2", "relative_intensity": null, "raman_active": true, "kinetic_energy": "Rh 81%"}, {"frequency_cm-1": 170, "symmetry": "A1 (∥ c)", "relative_intensity": 3, "raman_active": true, "kinetic_energy": "Rh 78%"}, {"frequency_cm-1": 171, "symmetry": "B1 (∥ a)", "relative_intensity": 3, "raman_active": true, "kinetic_energy": "Rh 78%"}, {"frequency_cm-1": 172, "symmetry": "B2 (∥ b)", "relative_intensity": 2, "raman_active": true, "kinetic_energy": "Rh 79%"}, {"frequency_cm-1": 185, "symmetry": "A2", "relative_intensity": null, "raman_active": true, "kinetic_energy": "Rh 81%"}, {"frequency_cm-1": 187, "symmetry": "A2", "relative_intensity": null, "raman_active": true, "kinetic_energy": "Rh 81%"}, {"frequency_cm-1": 224, "symmetry": "B2 (∥ b)", "relative_intensity": 2, "raman_active": true, "kinetic_energy": "Rh 97%"}, {"frequency_cm-1": 225, "symmetry": "B1 (∥ a)", "relative_intensity": 2, "raman_active": true, "kinetic_energy": "Rh 97%"}, {"frequency_cm-1": 227, "symmetry": "A1 (∥ c)", "relative_intensity": 1, "raman_active": true, "kinetic_energy": "Rh 98%"}, {"frequency_cm-1": 301, "symmetry": "A2", "relative_intensity": null, "raman_active": true, "kinetic_energy": "S 42%, P 39%, Rh 19%"}, {"frequency_cm-1": 311, "symmetry": "A1 (∥ c)", "relative_intensity": 26, "raman_active": true, "kinetic_energy": "S 47%, P 32%, Rh 21%"}, {"frequency_cm-1": 314, "symmetry": "B2 (∥ b)", "relative_intensity": 18, "raman_active": true, "kinetic_energy": "S 47%, P 32%, Rh 21%"}, {"frequency_cm-1": 315, "symmetry": "B1 (∥ a)", "relative_intensity": 23, "raman_active": true, "kinetic_energy": "S 47%, P 30%, Rh 22%"}, {"frequency_cm-1": 322, "symmetry": "A1 (∥ c)", "relative_intensity": 10, "raman_active": true, "kinetic_energy": "S 95%"}, {"frequency_cm-1": 328, "symmetry": "A2", "relative_intensity": null, "raman_active": true, "kinetic_energy": "S 88%"}, {"frequency_cm-1": 330, "symmetry": "A1 (∥ c)", "relative_intensity": 0, "raman_active": true, "kinetic_energy": "S 73%"}, {"frequency_cm-1": 332, "symmetry": "B2 (∥ b)", "relative_intensity": 8, "raman_active": true, "kinetic_energy": "S 88%"}, {"frequency_cm-1": 335, "symmetry": "B1 (∥ a)", "relative_intensity": 3, "raman_active": true, "kinetic_energy": "S 80%"}, {"frequency_cm-1": 338, "symmetry": "A2", "relative_intensity": null, "raman_active": true, "kinetic_energy": "S 80%"}, {"frequency_cm-1": 341, "symmetry": "B1 (∥ a)", "relative_intensity": 2, "raman_active": true, "kinetic_energy": "S 80%"}, {"frequency_cm-1": 346, "symmetry": "B2 (∥ b)", "relative_intensity": 10, "raman_active": true, "kinetic_energy": "S 75%, Rh 23%"}, {"frequency_cm-1": 370, "symmetry": "A1 (∥ c)", "relative_intensity": 12, "raman_active": true, "kinetic_energy": "P 90%"}, {"frequency_cm-1": 371, "symmetry": "B2 (∥ b)", "relative_intensity": 0, "raman_active": true, "kinetic_energy": "P 93%"}, {"frequency_cm-1": 378, "symmetry": "A2", "relative_intensity": null, "raman_active": true, "kinetic_energy": "P 91%"}, {"frequency_cm-1": 382, "symmetry": "A1 (∥ c)", "relative_intensity": 100, "raman_active": true, "kinetic_energy": "P 80%, Rh 19%"}, {"frequency_cm-1": 385, "symmetry": "B1 (∥ a)", "relative_intensity": 97, "raman_active": true, "kinetic_energy": "P 80%, Rh 18%"}, {"frequency_cm-1": 420, "symmetry": "B1 (∥ a)", "relative_intensity": 18, "raman_active": true, "kinetic_energy": "P 85%"}, {"frequency_cm-1": 423, "symmetry": "A2", "relative_intensity": null, "raman_active": true, "kinetic_energy": "P 82%"}, {"frequency_cm-1": 429, "symmetry": "B2 (∥ b)", "relative_intensity": 30, "raman_active": true, "kinetic_energy": "P 76%"}, {"frequency_cm-1": 434, "symmetry": "A1 (∥ c)", "relative_intensity": 23, "raman_active": true, "kinetic_energy": "P 51%, S 49%", "motion": "stretches P–S"}, {"frequency_cm-1": 465, "symmetry": "B1 (∥ a)", "relative_intensity": 12, "raman_active": true, "kinetic_energy": "P 54%, S 46%", "motion": "stretches P–S"}, {"frequency_cm-1": 466, "symmetry": "A2", "relative_intensity": null, "raman_active": true, "kinetic_energy": "P 53%, S 47%", "motion": "stretches P–S"}, {"frequency_cm-1": 469, "symmetry": "B2 (∥ b)", "relative_intensity": 73, "raman_active": true, "kinetic_energy": "P 60%, S 38%", "motion": "stretches P–S"}]}, "ground_state": {"method": "r²SCAN", "program": "dft", "energy_above_hull_meV_per_atom": 0, "magnetic_order": "none"}, "notes_on_the_results": {"notes": ["The second strongest line, at 385 cm⁻¹, is 97% as strong as the strongest, so a small error could make them change places.", "The Born charges, as means over directions and each element's atoms, are −2.60 for Rh, 2.83 for P and −0.23 for S. A line's dipole needn't follow from the mean Born charges, since their principal values run from −3.45 to −2.13 for Rh, from 2.42 to 3.53 for P and from −0.56 to 0.28 for S."]}, "run_times": {"this_property": ["r²SCAN DFPT Γ-point phonons, permittivity and Born charges with their ground state (12 atoms, 96 k-points, further k-points of its own for the field's response): 50 s on 16 vCPUs (AMD EPYC)."]}}